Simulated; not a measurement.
{"formula": "Pd2Cu5Ag", "space_group": "I4/mmm", "property": "optical response and colour of a metal", "method": {"name": "r²SCAN", "program": "dft", "known_error": "In our tests on 21 metals, its reflectance near 633 nm missed the measured one by 4 percentage points in the median, but by 19 to 28 in copper, TiN and AuAl₂, and in an earlier test by 38 in VN."}, "notes": ["The spectrum is that of independent particles, without local fields or spin–orbit coupling. The free electrons' damping isn't calculated, but taken as 0.1 eV. The transitions between bands are smeared by 0.1 eV, and their lifetimes, which would smooth peaks and dips, are left out.", "A reflectance is a flat surface's at normal incidence, and the colour is that of its mirror reflection in daylight. They and ε are means over polarisations. The film is free-standing and has that mean ε, and the sunlight is AM1.5G. The sphere is far smaller than the wavelength, and a value for a range is a mean over photon energy.", "r²SCAN puts the filled d bands of Cu too high, so any transitions from them begin too low, in a true metal by some tenths of an eV.", "The lowest plasmon is taken as the first energy at which ε₁ rises through zero with an ε₂ under 2, or under 5 if that zero is sharp."], "structure": {"cell": {"a": 5.408, "c": 7.182}, "sites": [["Pd", "4c", 0, 0.5, 0], ["Cu", "2a", 0, 0, 0], ["Cu", "8f", 0.25, 0.25, 0.25], ["Ag", "2b", 0, 0, 0.5]], "relaxed_in": "r²SCAN", "starting_structure": "a calculated one from the Alexandria database"}, "values": {"unscreened_plasma_energy_of_free_electrons_eV": 6.92, "least_unscreened_plasma_energy_over_polarisations_eV": 6.74, "polarisation_of_plasmon_and_onset": "none, as they are those of the mean ε", "lowest_plasmon_eV": null, "interband_onset_eV": null, "reflectance_percent": {"450 nm": 55, "550 nm": 61, "633 nm": 66, "650 nm": 66}, "permittivity_at_633_nm": {"ε1": -10, "ε2": 16}, "interband_ε2": {"0.5 eV": 9.7, "0.75 eV": 6.9, "1 eV": 14, "1.25 eV": 27, "1.5 eV": 21, "2 eV": 14, "3 eV": 9.3, "5 eV": 4.8}, "plasmonic_quality_−ε1/ε2_at_633_nm": 0.67, "colour_CIELAB": {"L*": 83, "a*": 2, "b*": 6, "C*": 6}, "sunlight_absorbed_by_an_opaque_piece_percent": 32, "daylight_through_a_10_nm_film_percent": 31, "width_of_hyperbolic_range_eV": 0.0, "absorption_of_a_small_sphere_in_water_um2_per_um3": {"400 to 700 nm": 22, "700 to 1350 nm": 5.0}, "mean_interband_ε2_from_800_to_2500_nm": 16}, "ground_state": {"method": "r²SCAN", "program": "dft", "energy_above_hull_meV_per_atom": 52, "magnetic_order": "none"}, "notes_on_the_results": {"notes": ["The free electrons' plasma energy is 6.92 eV (6.7 across c and 7.3 along c). The mean ε₁ first rises through zero at 7.38 eV, but with an ε₂ of 2.7 that is too damped to count as a plasmon. With such a loss a zero counts only if its width is under a fifth of its energy, and this one's width is 7.00 eV. The mean ε has no plasmon up to 24 eV.", "Up to 8 eV, the mean ε₂ of the transitions between bands has a local peak of 27 at 1.2 eV. It is already over 1 at 0.3 eV, the lowest energy that is looked at, so no onset is given.", "The absorption of a small sphere of it in water has no strong, clear peak between 0.5 and 5 eV, but rises to 93 μm² per μm³ by 5 eV. The sphere's plasmon needs ε₁ near −3.5 and a small ε₂.", "From 7.25 eV to 7.43 eV, ε₁ is negative for one polarisation and positive for another. But to count as hyperbolic it has to be larger in size than ε₂ in both, and no such range is 0.05 eV wide. Within that stretch it comes nearest at 7.35 eV, where ε is −0.07 + 2.7i across c and 0.07 + 2.8i along c."]}, "run_times": {"this_property": ["r²SCAN single point with independent-particle optics (8 atoms, 600 k-points, 121 bands, k·p interpolation between the k-points): 2.5 min on 4 vCPUs (AMD EPYC)."]}}